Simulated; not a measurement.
{"formula": "RbCaLaBr6", "space_group": "P-31c", "property": "vacancy", "of": {"defect": "La vacancy", "charge": 0}, "method": {"name": "r²SCAN+rVV10 supercell, relaxed in a fixed cell", "program": "dft", "known_error": "In 25 pure metals the vacancy's energy was 0.3 eV from the measured one on average and up to 1.1 eV off, and five vacancies other than O's in compounds with a gap were 0.2 to 1.1 eV too low; no alloy or metallic compound was checked, and of magnetic compounds only two oxides, whose O vacancies were 0.3 and 0.9 eV too high."}, "notes": ["Only the neutral defect was calculated, though in a crystal with a gap a charged one may cost less.", "The remaining notes are on the crystal's structure and ground state.", "The gap of a halide in r²SCAN+rVV10 is typically 25 to 35% too narrow, by our tests."], "caution": "Some of these results are doubtful; see the notes after them.", "structure": {"cell": {"a": 7.597, "c": 14.003}, "sites": [["Rb", "2b", 0, 0, 0], ["Ca", "2c", "1/3", "2/3", 0.25], ["La", "2d", "2/3", "1/3", 0.25], ["Br", "12i", 0.0058, 0.3776, 0.1308]], "relaxed_in": "r²SCAN+rVV10", "starting_structure": "a calculated one from the Alexandria database"}, "values": {"formation_energy_with_its_atom_put_in_its_element_eV": null, "element_as": null, "change_of_net_moment_muB": null}, "ground_state": {"method": "r²SCAN+rVV10", "program": "dft", "energy_above_hull_meV_per_atom": 59, "magnetic_order": "none"}, "notes_on_the_results": {"notes": ["Those differ slightly, which adds to the error of any difference between the runs, and can by itself fail a check.", "Its energy isn't settled. Of the 62 atoms over 5.5 Å away, it moves 19 by more than the 0.5 Å that is allowed. The largest such move is Br's 1.54 Å, so the supercell may be too small for it, or the crystal unstable. In a supercell of 72 atoms that repeats every 14.0 Å, the calculation gave 10.47 eV for the vacancy, against double hcp La (space group P6_3/mmc). The cell's net moment changed by 1.00 μB. A lone vacancy's energy in this crystal may be very different, so nothing here counts as a value. A learned potential (PET-OMat) gave DFT its first guess. Four further starting structures for DFT had a new bond between two of the vacancy's anions, or one anion moved into the empty site. Those gave no clearly lower form."]}, "run_times": {"this_property": ["The learned potential PET-OMat, relaxations of a supercell with a vacancy (71 atoms, 1 defect position): 1.8 min on 16 vCPUs (AMD EPYC).", "r²SCAN+rVV10 relaxation in a fixed cell, 13 runs (3 k-points): from 55 s (71 atoms, spin-polarised, 8 steps) to 4.7 min (71 atoms, 25 steps) on 16 vCPUs, summing to 23 min.", "r²SCAN+rVV10 single point, 15 runs: from 24 s (71 atoms, 3 k-points, spin-polarised) to 3.4 min (71 atoms, 2×2×2 k-mesh, spin-polarised) on 16 vCPUs, summing to 14 min.", "r²SCAN+rVV10 single point, 2 runs (18 atoms): 18 s (12 k-points) and 24 s (32 k-points) on 4 vCPUs (Intel Xeon).", "r²SCAN+rVV10 single point, 2 runs (71 atoms, 3 k-points, spin-polarised): 9.9 to 26 min each on 16 vCPUs (Intel Xeon).", "Together these used 20 vCPU-hours.", "Its runs, timed or not, include those on the perfect crystal, but not any shared ones behind its element's energy."]}}